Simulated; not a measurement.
{"formula": "BaCu2Zn9", "space_group": "I4_1/amd", "property": "orbital make-up of the electronic states", "method": {"name": "r²SCAN, with Löwdin's projections of the states", "program": "our DFT code", "known_error": "In our tests on 61 crystals, our DFT code and VASP agreed within 0.05 eV on a centre and 1 point on a share nine times in ten, but another choice of orbitals often changes a share by 10 to 60% of itself, and typically moves a centre by 0.1 eV, or by 0.3 for an early metal's d and 0.7 for a metal's p."}, "notes": ["Our DFT code projects the states on free atoms' orbitals, made orthogonal by Löwdin's method, and our own script averages over energy, so counts and shares are approximate.", "A shell's centre is the mean energy of the middle 80% of its filled states, over all its element's atoms, and its marks are the means around their 10% and 90% points. Its count includes its share of the bonds, so a formally empty shell has one too.", "In our tests against measurement (in arXiv:1505.05245 and arXiv:2007.11150), r²SCAN put the d states of Zn and Cd 1.6 to 3.2 eV too high.", "Energies are from the Fermi level, and states are counted down to −12 eV, or −17 for Ba 5p and Zn 3d. A shell may have gaps between its marks, so its centre is a mean and needn't be a level. Weight in a distant band can pull a mark far out, and the centre too.", "Densities of states are of both spins, and are converged to about 5%, except beside narrow peaks and in dips. Those at the Fermi level are averaged over about 0.1 eV, so beside a steep edge they take in its tail.", "The empty d shell of Ba is projected on for the shares, and not for the counts.", "The d shell of Ba is wide enough to take in part of the neighbours' states, so its weight at the Fermi level can be too high.", "These states are calculated without spin–orbit coupling, which would split Ba 5p."], "caution": "Some of these results are doubtful; see the notes after them.", "values": {"filled_shells": {"Ba 5p": {"electrons_per_atom": 6.0, "centre_eV": -13.2, "lower_mark_eV": -13.3, "upper_mark_eV": -12.3}, "Cu 3d": {"electrons_per_atom": 9.8, "centre_eV": -3.24, "lower_mark_eV": -4.1, "upper_mark_eV": -2.6}, "Zn 3d": {"electrons_per_atom": 10.0, "centre_eV": -7.44, "lower_mark_eV": -8.0, "upper_mark_eV": -7.0}}, "states_at_the_fermi_level_per_eV_per_atom": 0.3, "mean_states_per_eV_per_atom_in_ranges_from_the_fermi_level": {"−1.5 to 0 eV": 0.36, "−0.3 to 0 eV": 0.38, "0 to 0.3 eV": 0.25, "0 to 1.5 eV": 0.22}, "shares_at_the_fermi_level_percent": {"Ba 5d": 25, "Cu 3d": 4, "Zn 3d": 1, "the rest": 70}, "states_at_the_fermi_level_per_eV_per_atom_of_its_element": {"Ba 5d": 0.88, "Cu 3d": 0.068, "Zn 3d": 0.006}}, "structure": {"origin_choice": 2, "cell": {"a": 10.604, "c": 6.854}, "sites": [["Ba", "4a", 0, 0.75, 0.125], ["Cu", "8d", 0, 0, 0.5], ["Zn", "4b", 0, 0.25, 0.375], ["Zn", "32i", 0.1244, 0.0441, 0.1949]], "relaxed_in": "r²SCAN", "starting_structure": "a calculated one from the Alexandria database"}, "ground_state": {"method": "r²SCAN", "program": "our DFT code", "energy_above_hull_meV_per_atom": 10, "magnetic_order": "none"}, "notes_on_the_results": {"notes": ["Within 1.5 eV of the Fermi level the density of states, per eV and atom and averaged over about 0.1 eV, is highest (0.50) at −0.35 eV. Within 1.5 eV of the Fermi level it is lowest (0.17) at +0.95 eV.", "The rest of the states lies in shells that aren't named, such as most elements' outer s, or in no orbital, as between the atoms. At the Fermi level it is so large that the named shells are a poor description. Most metals' empty p shells aren't projected on, so their neighbours' counts and shares take in part of that weight."]}, "run_times": {"this_property": ["Our DFT code, r²SCAN single point with density of states, 2 runs (24 atoms, 6×6×6 k-mesh, 12×12×12 k-mesh for the density of states): 2.6 to 4.5 min each on 16 vCPUs (Intel Xeon).", "Of these, the runs added for the analysis of the shells (methods run: r²SCAN) used 42 vCPU-minutes.", "Of these, the runs added for the analysis of the Fermi level (methods run: r²SCAN) used 72 vCPU-minutes.", "A calculation may also rest on runs that weren't added for it."]}}